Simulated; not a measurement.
{"material": "amorphous Ge₅₀As₁₇Se₃₃", "family": "selector and phase-change alloys", "design": {"base": "Ge", "second": "Se", "second_percent": 33, "third": "As", "third_percent": 17, "fourth": null, "fourth_percent": 0}, "nominal_atomic_percent": {"As": 17.0, "Ge": 50.0, "Se": 33.0}, "method": "One cell of this glass, which learned potentials quenched from the melt and DFT then relaxed. One cell's values scatter about the glass's. The melts were cooled under a load, which was chosen to bring six trial glasses near their measured densities. So fast a quench leaves more disorder than a real glass has, and the composition may really crystallise or unmix. VASP then calculated the cells in r²SCAN+rVV10 at one k-point, without spin. A cell counts as relaxed if no force is over 0.15 eV/Å. A learned potential proposes how the ions follow a strain or a field, and directions in which it slides are pinned. That can leave one cell's modulus a fifth too high. The moduli are Voigt's averages, an upper bound. Neighbours are counted within 0.4 Å of the sum of their covalent radii but not across four-membered rings, and their means are over the atoms. The mean bond length averages each kind of bond's median. The formation energy is from the elements' crystals and molecules, whose runs had their own cutoff and k-meshes, with no correction. The electrons' responses are plain r²SCAN's. The spectrum is of independent electrons on a finer mesh, with the empty bands raised by HSE06's shift. Tauc's line is fitted where α is 100,000 to 400,000 per cm. The index is at 1550 nm, from that spectrum alone. The index leaves out the defects' absorption, below the Tauc gap or under 0.25 eV in r²SCAN. A nearly gapless cell's index can be a fifth from the others'.", "check_against_measurements": {"summary": "Against measurements on chalcogenide films and glasses, this method's mean error, and its root-mean-square error in a change, were: density 3% low and 4% (32 cases, and 1 with no value); Young's modulus 14% low and 20% (32 cases); index 7% high and 11% (18 cases); dielectric constant κ 4% high and 24% (8 cases, and 2 with no value); Tauc gap 22% low and 29% (27 cases). Over amorphous materials of all sorts, they were 1% high and 2% for 50 bond lengths, and 1% high and 13% for 53 coordination numbers. Between like materials the Tauc gap did no better than predicting no change. There were too few cases to judge dielectric constant κ. No formation energy or thermal conductivity was compared.", "properties": {"density": {"bar": "met", "least_change_taken_as_resolved": "10%"}, "Young's modulus": {"bar": "missed, with an error in a change of 20%, against a bar of 13% and 44% for predicting no change", "least_change_taken_as_resolved": "22%"}, "refractive index": {"bar": "missed, with an error in a change of 11%, against a bar of 3.5% and 22% for predicting no change", "least_change_taken_as_resolved": "13%"}, "mean bond length": {"bar": "missed, with an error in a change of 2.7% among films, against a bar of 2% and 22% for predicting no change", "least_change_taken_as_resolved": "4%"}, "mean coordination number": {"bar": "missed, with an error in a change of 13% (15% among films), against a bar of 10% and 69% for predicting no change", "least_change_taken_as_resolved": "17%"}}, "failed": {"Tauc gap, between like materials": "an error in a change of 29%, against a bar of 9% and 24% for predicting no change"}}, "atoms_in_the_cell": {"As": 16, "Ge": 48, "Se": 32}, "density_g_per_cm3": 4.936, "youngs_modulus_gpa": 41.614, "mean_coordination": 3.167, "mean_bond_length_angstrom": 2.475, "formation_energy_ev_per_atom": -0.038, "refractive_index": 4.112, "tauc_gap_ev": 0.508, "bulk_modulus_gpa": 30.576, "shear_modulus_gpa": 16.343, "hse06_gap_between_levels_at_gamma_ev": 0.632, "failures": ["It gave no response to a field. The electrons didn't reach self-consistency."], "structure_from_the_learned_potential": {"cubic_cell_side_angstrom": 13.466, "positions_angstrom": {"As": [[7.779, 6.059, 9.354], [0.364, 5.352, 5.189], [2.454, 12.286, 3.271], [1.933, 8.83, 3.394], [10.74, 6.059, 0.133], [4.13, 11.997, 7.955], [10.258, 5.732, 9.362], [4.812, 8.544, 5.973], [3.233, 4.979, 8.042], [0.287, 3.576, 0.752], [11.963, 3.132, 6.697], [12.145, 0.591, 3.614], [12.093, 7.076, 1.92], [8.614, 4.719, 5.806], [0.739, 5.994, 1.264], [9.962, 6.727, 5.294]], "Ge": [[0.015, 12.046, 3.816], [1.901, 6.365, 3.544], [6.023, 10.973, 3.29], [0.671, 3.638, 11.753], [3.602, 10.067, 0.334], [7.195, 8.921, 6.698], [9.915, 3.878, 7.796], [0.993, 11.463, 0.058], [6.427, 4.02, 9.75], [11.256, 3.806, 0.955], [1.198, 9.149, 5.759], [6.494, 2.282, 11.598], [11.154, 11.914, 0.913], [11.735, 5.707, 3.945], [3.861, 13.413, 13.176], [11.797, 11.004, 10.303], [7.312, 7.523, 11.398], [2.523, 2.533, 8.343], [7.523, 11.068, 5.352], [2.996, 0.594, 4.926], [9.849, 13.276, 2.687], [7.269, 1.104, 8.422], [8.489, 6.522, 1.087], [0.989, 7.796, 12.738], [11.089, 0.996, 5.815], [11.034, 7.222, 7.471], [5.478, 12.809, 1.676], [13.452, 2.288, 8.478], [3.124, 11.681, 10.172], [1.481, 6.598, 8.756], [2.479, 0.231, 7.284], [7.597, 6.995, 3.51], [10.1, 10.238, 12.889], [4.378, 9.108, 3.629], [7.882, 9.437, 2.775], [4.826, 8.318, 10.875], [2.907, 8.539, 9.236], [7.171, 6.337, 6.941], [8.931, 9.158, 9.813], [2.753, 2.439, 10.854], [7.889, 1.765, 0.224], [3.392, 3.261, 2.45], [3.127, 9.827, 7.17], [4.778, 6.043, 6.18], [8.294, 13.076, 6.688], [0.021, 7.173, 6.816], [5.315, 1.614, 2.793], [4.17, 5.304, 3.766]], "Se": [[9.575, 10.791, 3.962], [6.72, 9.867, 8.844], [2.041, 2.689, 4.446], [10.271, 1.854, 13.399], [4.316, 5.248, 10.193], [7.477, 12.873, 0.343], [0.186, 13.406, 7.879], [10.55, 12.751, 7.412], [1.376, 10.035, 10.324], [7.037, 5.54, 12.904], [3.486, 7.673, 12.949], [9.108, 2.268, 9.437], [6.153, 0.243, 10.365], [11.566, 8.865, 11.64], [1.921, 0.069, 11.17], [10.76, 3.638, 3.276], [0.398, 6.03, 10.918], [12.947, 10.761, 5.728], [7.25, 2.925, 2.178], [9.263, 11.413, 10.929], [8.185, 8.976, 0.355], [8.769, 1.391, 5.178], [12.951, 10.547, 1.909], [10.446, 9.502, 7.836], [5.366, 0.816, 5.095], [4.837, 10.762, 11.723], [12.374, 2.526, 10.626], [1.803, 0.128, 1.3], [12.473, 12.618, 12.45], [4.322, 2.56, 12.77], [5.893, 2.946, 7.655], [5.237, 7.133, 2.443]]}}, "structure_relaxed_by_dft": {"cubic_cell_side_angstrom": 13.437, "positions_angstrom": {"As": [[8.128, 6.574, 9.291], [0.349, 5.368, 5.032], [2.296, 12.26, 3.269], [1.945, 8.84, 3.373], [10.608, 6.011, 0.067], [4.074, 12.029, 7.956], [10.428, 5.685, 9.408], [4.816, 8.471, 5.915], [3.441, 4.812, 7.967], [0.333, 3.723, 0.553], [11.869, 3.118, 6.63], [12.193, 0.699, 3.625], [11.947, 7.074, 1.804], [8.583, 4.679, 5.835], [0.665, 6.122, 1.063], [9.898, 6.708, 5.369]], "Ge": [[13.319, 11.999, 3.832], [1.871, 6.346, 3.344], [6.104, 10.89, 3.442], [0.888, 3.805, 11.497], [3.943, 10.888, 0.399], [7.211, 8.726, 6.634], [9.886, 3.885, 7.827], [0.851, 11.416, 13.387], [6.532, 4.219, 10.067], [11.245, 3.804, 0.91], [1.244, 9.152, 5.738], [6.346, 2.177, 11.589], [11.062, 11.883, 0.932], [11.632, 5.755, 3.9], [3.456, 13.304, 13.184], [11.762, 10.981, 10.369], [7.253, 7.478, 11.549], [2.223, 2.745, 8.213], [7.611, 10.94, 5.45], [2.855, 0.625, 4.93], [9.924, 0.13, 2.457], [7.257, 1.203, 8.447], [8.433, 6.477, 1.138], [1.097, 8.012, 12.544], [10.932, 1.002, 5.735], [11.156, 7.154, 7.474], [5.609, 12.544, 1.676], [13.264, 2.214, 8.415], [3.169, 11.533, 10.189], [1.692, 6.415, 8.554], [2.413, 0.365, 7.344], [7.534, 6.86, 3.57], [9.96, 10.234, 12.892], [4.394, 9.087, 3.607], [7.94, 9.32, 2.881], [4.753, 8.081, 11.013], [3.033, 8.383, 9.155], [6.923, 6.046, 7.043], [8.888, 9.083, 9.67], [3.146, 2.87, 10.611], [7.803, 1.737, 0.162], [3.37, 3.206, 2.299], [3.189, 9.809, 7.147], [4.53, 5.999, 5.979], [8.178, 13.04, 6.752], [0.156, 7.113, 6.732], [5.213, 1.456, 2.706], [4.174, 5.313, 3.582]], "Se": [[9.571, 10.735, 3.987], [6.739, 9.845, 8.708], [1.916, 2.665, 4.201], [10.27, 1.71, 0.089], [4.357, 5.06, 10.901], [7.579, 12.767, 0.337], [0.171, 13.289, 8.0], [10.497, 12.722, 7.336], [1.434, 9.855, 10.211], [6.938, 5.501, 12.98], [3.471, 7.754, 13.027], [9.189, 2.216, 9.419], [6.33, 0.128, 10.353], [11.506, 8.862, 11.759], [2.0, 13.323, 11.224], [10.678, 3.672, 3.231], [0.461, 6.197, 10.71], [12.863, 10.669, 5.734], [7.182, 2.771, 2.208], [9.268, 11.427, 10.912], [8.044, 8.996, 0.406], [8.604, 1.336, 5.149], [12.798, 10.496, 1.955], [10.582, 9.434, 7.885], [5.222, 0.761, 5.073], [5.023, 10.716, 11.57], [12.413, 2.657, 10.607], [1.522, 0.148, 1.348], [12.325, 12.679, 12.446], [4.415, 2.085, 13.149], [5.904, 3.088, 7.849], [5.274, 7.195, 2.324]]}}, "run_times": ["melt and quench on a learned NEP in LAMMPS, and an anneal on PET-MAD-S 1.6, 6 runs (96 to 104 atoms): 874 to 980 s each on 4 vCPUs (Intel Xeon).", "r²SCAN+rVV10 relaxation in VASP, 6 runs (96 to 104 atoms): 608 to 1,171 s each on 16 vCPUs (AMD EPYC, Intel Xeon).", "r²SCAN response to a field in VASP, with no result: 4,057 s on 16 vCPUs (Intel Xeon).", "r²SCAN+rVV10 elastic constants in VASP, 6 runs (96 to 104 atoms): 603 to 1,651 s each on 16 vCPUs (AMD EPYC, Intel Xeon).", "HSE06 levels in VASP, 4 runs (96 to 104 atoms): 118 to 535 s each on 16 vCPUs (AMD EPYC).", "r²SCAN optical spectrum in VASP, 4 runs (96 to 104 atoms): 440 to 667 s each on 16 vCPUs (AMD EPYC, Intel Xeon).", "r²SCAN response to a field in VASP, 3 runs (96 to 104 atoms): 2,500 to 4,556 s each on 16 vCPUs (AMD EPYC, Intel Xeon).", "r²SCAN+rVV10 force constants in VASP, with no result: 471 s on 16 vCPUs (AMD EPYC).", "r²SCAN+rVV10 force constants in VASP, 2 runs (96 to 104 atoms): 473 to 608 s each on 16 vCPUs (AMD EPYC)."]}